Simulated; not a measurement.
{"material": "Pm-3m YMg(110) on Pm-3m LaSn₃(110)", "family": "joints between two conductors", "design": {"substrate": "LaSn3", "film": "YMg", "fit": 1}, "method": "One abrupt interface between two stoichiometric slabs in vacuum, at 0 K, with the film strained to the substrate. Indices are on the axes of each space group's standard setting. Each crystal was relaxed beforehand in r²SCAN+rVV10 in VASP. The learned potential PET-MAD ranked its faces and endings, and with D3 chose the arrangement, and but for magnetic metals and some other magnets set the film's thinning and inner displacements and each slab's far face, which DFT holds as they are. r²SCAN+rVV10 in our DFT code (PAW, 480 eV, dipole correction) relaxed up to 6 Å on each side of the interface, and the same atoms of each slab alone, for up to three pairs of endings. The values are those of the pair with the highest work of separation less the cost of its two cuts, which is the potential's less what the bare slabs gain in DFT.", "check_against_measurements": {"summary": "The works were compared with published values for 30 pairs. The 6 pairs of solid elements, whose values rest on estimated surface energies, were 0.27 J/m² off (root mean square), but the 24 of a metal on a carbide, nitride or boride, mostly measured as liquid drops and then raised by 28% (the median by which the solid metals' calculated surface energies exceed their liquids' measured surface tensions), were 1.3 J/m² too high on average, and their differences hardly beat predicting none (1.15 against 1.26 J/m²). The work functions of 41 faces, nearly all of elements, were 0.31 eV off, and 0.11 eV too low on average. Works between other compounds, and the distance, are unchecked. About a fifth of the library was added after this comparison: most of its magnets, ordered alloys and semimetals, every crystal of over 24 atoms, and those with Pr, Nd or a noble gas.", "properties": {"work of separation": {"bar": "missed, with an error in a change of 1.18 J/m², against a bar of 0.45 and 1.44 for predicting no change", "least_change_taken_as_resolved": "1.45 J/m²"}, "contact potential": {"bar": "missed, with an error in a change of 0.41 eV, against a bar of 0.30 and 0.82 for predicting no change", "least_change_taken_as_resolved": "0.45 eV"}}}, "warnings": ["Nothing tests how far the two crystals would react in time, or whether this interface could be grown. Other faces, endings or oxygen contents can give very different values."], "caution": "Some of these results are doubtful; see the notes after them.", "substrate": {"formula": "LaSn3", "space_group": "Pm-3m", "lattice_lengths_A": [4.781, 4.781, 4.781], "face": "(110)", "cells_in_the_ending": 1, "outer_planes_before_relaxing": "Sn₂, LaSn at 1.7 Å", "on_the_relaxed_bare_face": "each element's outermost atom lies at a depth of 0.0 Å for Sn and 1.5 Å for La", "bare_work_function_eV": 4.22}, "film": {"formula": "YMg", "space_group": "Pm-3m", "lattice_lengths_A": [3.802, 3.802, 3.802], "face": "(110)", "cells_in_the_ending": 1, "outer_planes_before_relaxing": "YMg, YMg at 2.7 Å", "on_the_relaxed_bare_face": "each element's outermost atom lies at a depth of 0.0 Å for Mg and 0.2 Å for Y", "note": "The lattice lengths are the unstrained crystal's, and the bare levels the strained film's.", "bare_work_function_eV": 3.61}, "fit": "3 cells of YMg(110) on 2 of LaSn₃(110), with [1-11] along [1-10], in 64.7 Å² and 62 atoms; the film is strained by +2.7% and +2.7% in the plane and −1.1% along its normal", "values": {"work_of_separation_J_per_m2": 2.01, "shortest_distance_across_A": 2.91, "contact_potential_eV": -0.61}, "standard_errors": {}, "definitions": {"work_of_separation_J_per_m2": "The energy to part the interface into two relaxed slabs, with the film still strained.", "shortest_distance_across_A": "The shortest distance between an atom of the substrate and one of the film.", "contact_potential_eV": "The film's work function less the substrate's, on the bare faces that join."}, "search": ["the learned potential PET-MAD, with D3's dispersion, relaxed 30 placings of 3 pairs of endings, and has a work of separation of 2.06 J/m² for this one", "LaSn₃ ends, before relaxing and in one cell of its face, in Sn₂, LaSn at 1.7 Å", "YMg ends, before relaxing and in one cell of its face, in YMg, YMg at 2.7 Å"], "other_endings": ["in the same DFT with LaSn₃ ending in Sn, LaSn at 1.7 Å (the cut goes through a plane of Sn₂, and leaves it partly filled, with Sn), which ranks 0.29 J/m² behind: contact potential −0.54 eV and work of separation 1.74 J/m², with a bare work function of 4.15 eV for LaSn₃ and Mg–Sn nearest across (its joined cell's furthest atom, of Sn, moved 0.79 Å)", "in the same DFT with LaSn₃ ending in LaSn, Sn₂ at 1.7 Å, which ranks 0.43 J/m² behind: contact potential +0.27 eV and work of separation 1.57 J/m², with a bare work function of 3.34 eV for LaSn₃ and Mg–Sn nearest across (its joined cell's furthest atom, of Y, moved 0.35 Å)"], "bonding": "shortest distance across 2.91 Å (Mg–Sn, the film's atom first); contacts within 1.17 times their covalent radii and 0.7 Å of both atoms' shortest: Mg–Sn 7.7 per nm² at 2.91–3.07 Å, Y–Sn 15.5 per nm² at 2.94–3.31 Å", "structure": {"cell_A": [[0.0, 6.762, 0.0], [-9.562, 0.0, 0.0], [0.0, 0.0, 38.4]], "symbols": "La Sn Sn Sn La Sn Sn Sn La Sn Sn Sn La Sn Sn Sn La Sn Sn Sn La Sn Sn Sn La Sn Sn Sn La Sn Sn Sn Y Mg Y Mg Y Mg Y Mg Y Mg Y Mg Y Mg Y Mg Y Mg Y Mg Y Mg Y Mg Y Mg Y Mg Y Mg", "substrate_atoms": 32, "positions_from_the_learned_potential_A": [[-4.78, 0.01, 7.35], [-4.79, 3.39, 6.98], [-2.39, 1.87, 8.57], [-2.39, 4.89, 8.57], [-4.78, 3.38, 10.52], [-4.78, 6.76, 10.51], [-2.39, 5.07, 12.08], [-2.39, 1.69, 12.08], [-4.78, 0.0, 13.77], [-4.78, 3.38, 13.77], [-2.4, 1.73, 15.41], [-2.38, 5.02, 15.43], [-4.82, 3.41, 17.1], [-4.74, 0.02, 17.01], [-2.37, 4.41, 19.1], [-2.38, 1.43, 18.75], [-0.0, 0.01, 7.35], [-0.0, 3.39, 6.98], [-7.17, 1.87, 8.57], [-7.17, 4.89, 8.57], [-0.0, 3.38, 10.52], [-0.0, 6.76, 10.51], [-7.17, 5.07, 12.08], [-7.17, 1.69, 12.08], [0.0, 0.0, 13.77], [0.0, 3.38, 13.77], [-7.17, 1.7, 15.39], [-7.17, 5.09, 15.4], [-9.52, 3.37, 17.09], [-0.07, 6.75, 17.06], [-7.22, 5.39, 18.6], [-7.15, 1.64, 18.75], [-7.17, 3.96, 31.25], [-7.17, 0.58, 31.42], [-5.58, 6.22, 28.79], [-8.76, 5.09, 28.71], [-7.17, 3.96, 26.11], [-7.17, 0.58, 26.11], [-5.5, 5.92, 23.59], [-8.8, 5.26, 23.4], [-7.16, 3.79, 21.08], [-7.13, 0.55, 21.41], [-0.8, 6.21, 31.25], [-0.8, 2.84, 31.42], [-8.76, 1.71, 28.79], [-2.38, 0.58, 28.71], [-0.79, 6.21, 26.11], [-0.79, 2.83, 26.11], [-8.91, 1.83, 23.61], [-2.5, 0.79, 23.07], [-0.32, 6.32, 20.24], [-0.66, 2.81, 20.85], [-3.99, 1.71, 31.25], [-3.98, 5.09, 31.42], [-2.39, 3.96, 28.79], [-5.57, 2.84, 28.71], [-3.98, 1.71, 26.11], [-3.98, 5.09, 26.11], [-2.38, 4.2, 23.32], [-5.54, 2.51, 23.5], [-4.49, 6.29, 20.08], [-4.12, 2.78, 20.86]], "relaxed_positions_A": [[-4.78, 0.01, 7.35], [-4.79, 3.39, 6.98], [-2.39, 1.87, 8.57], [-2.39, 4.89, 8.57], [-4.78, 3.38, 10.52], [-4.78, 6.76, 10.51], [-2.39, 5.07, 12.08], [-2.39, 1.69, 12.08], [-4.78, 0.0, 13.77], [-4.78, 3.38, 13.77], [-2.4, 1.72, 15.42], [-2.39, 5.0, 15.42], [-4.81, 3.39, 17.12], [-4.75, 0.01, 17.08], [-2.35, 4.46, 19.04], [-2.39, 1.41, 18.78], [-0.0, 0.01, 7.35], [-0.0, 3.39, 6.98], [-7.17, 1.87, 8.57], [-7.17, 4.89, 8.57], [-0.0, 3.38, 10.52], [-0.0, 6.76, 10.51], [-7.17, 5.07, 12.08], [-7.17, 1.69, 12.08], [0.0, 0.0, 13.77], [0.0, 3.38, 13.77], [-7.17, 1.7, 15.43], [-7.17, 5.11, 15.45], [-9.52, 3.39, 17.1], [-0.05, 6.77, 17.13], [-7.21, 5.39, 18.65], [-7.18, 1.59, 18.75], [-7.16, 3.96, 31.33], [-7.16, 0.58, 31.5], [-5.57, 6.22, 28.87], [-8.75, 5.09, 28.79], [-7.16, 3.96, 26.19], [-7.16, 0.58, 26.19], [-5.52, 5.94, 23.66], [-8.79, 5.23, 23.46], [-7.15, 3.72, 21.07], [-7.15, 0.51, 21.45], [-0.79, 6.21, 31.33], [-0.79, 2.84, 31.5], [-8.75, 1.71, 28.87], [-2.37, 0.58, 28.79], [-0.78, 6.22, 26.19], [-0.78, 2.83, 26.19], [-8.87, 1.83, 23.68], [-2.48, 0.77, 23.15], [-0.34, 6.31, 20.34], [-0.71, 2.84, 20.92], [-3.98, 1.71, 31.33], [-3.97, 5.09, 31.5], [-2.38, 3.96, 28.87], [-5.56, 2.84, 28.79], [-3.97, 1.71, 26.19], [-3.97, 5.09, 26.19], [-2.38, 4.2, 23.44], [-5.53, 2.54, 23.56], [-4.47, 6.25, 20.19], [-4.05, 2.8, 20.91]], "largest_force_eV_per_A": 0.022}, "notes_on_the_results": {"warnings": ["The joined cell has rearranged, moving an atom of Y in YMg by 2.4 Å, and another search could end elsewhere."]}, "run_times": ["structure search with the learned potential PET-MAD and D3 (62 atoms): 93 s on 16 vCPUs (AMD EPYC).", "r²SCAN+rVV10 relaxation of a slab in our DFT code, 7 runs (30 to 62 atoms): 30 to 183 s each on 16 vCPUs (AMD EPYC).", "r²SCAN+rVV10 single point of a slab in our DFT code, 7 runs (30 to 62 atoms): 32 to 162 s each on 16 vCPUs (AMD EPYC)."]}